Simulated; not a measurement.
{"material": "amorphous Ca₀.₇Ti₀.₃O₀.₇₉N₀.₃₄ on GaN", "family": "amorphous insulators on GaN and silicon carbide", "design": {"channel": "GaN", "host": "Ca", "guest": "Ti", "share": 0.3, "nitrogen": 0.3}, "what": "one periodic stack of amorphous Ca₀.₇Ti₀.₃O₀.₇₉N₀.₃₄ and GaN(0001), with two interfaces", "formula": "Ca40Ga120Ti17H18N142O50", "method": "Quenched from the melt with the learned potential PET-MAD, and partly relaxed in r²SCAN with the channel's inner planes held. The barriers use this stack's line-up, HSE06 edges for the channel, and dielectric-dependent PBE0 edges for the vibrating glass. The channel is two mirrored halves, whose backs are capped with hydrogen and face each other across a gap.", "check_against_measurements": {"summary": "Barriers for holes were compared with 18 photoemission values from three groups, mostly of simple oxides on GaN. A change of insulator within one group's values was 0.63 eV off, against 1.03 eV for predicting no change, but among the metal oxides alone it was hardly better than predicting no change. Barriers for electrons failed the same check (1.6 eV off, no better than no change), and oxynitrides, the interface's own dipole and the other properties are unchecked.", "properties": {"barrier for holes": {"bar": "missed, with an error in a change of 0.63 eV, where 0.5 was allowed and predicting no change gives 1.03", "least_change_taken_as_resolved": "0.65 eV"}}, "failed": {"barrier for electrons": "an error in a change of 1.63 eV, against a bar of 0.50 and 1.60 for predicting no change"}}, "known_limit": "Against 12 measured cases on GaN and SiC, ten of this method's conduction edges were within about 0.8 eV, as often high as low. MgO's was about 3 eV too low, and that of an oxide of Al and Ti 1.5 eV too high. So a change in the barrier for electrons between insulators was no better than predicting none.", "caveats": ["By our own rule, a cell is partly crystallised if its cations' strongest Bragg peak is over half a perfect crystal's. Glassy ones have 0.15 to 0.4 of it, and some lie between.", "The hybrid's gaps of these glasses can miss those of real films by about 2 eV either way. Silica's is 9.9 eV against a measured 8.9 (Afanas'ev and Stesmans, 2000), and MgO's barriers on GaN are 2.3 eV for holes and 0.1 for electrons, against a measured 1.2 and 2.8 (Supardan and colleagues, 2019)."], "quench_ps": 13.8, "partly_crystallised": false, "strongest_bragg_peak_of_the_cations": 0.292, "barriers_ev": {"electrons": 0.606, "holes": 0.407}, "r2scan_gap_at_one_k_point_ev": 1.8, "largest_force_left_ev_angstrom": 0.402, "structure_from_learned_potential": {"lattice_angstrom": [[9.567, 5.524, 0.0], [-9.567, 5.524, 0.0], [0.0, 0.0, 50.899]], "sites_fractional": [["Ga", 0.0052, 0.5078, 0.5507], ["Ga", 0.1603, 0.8537, 0.5508], ["Ga", 0.0091, 0.9962, 0.5506], ["Ga", 0.1694, 0.3332, 0.5498], ["Ga", 0.3386, 0.6759, 0.5533], ["Ga", 0.3265, 0.1638, 0.5469], ["Ga", 0.498, 0.5022, 0.5449], ["Ga", 0.6713, 0.8396, 0.5538], ["Ga", 0.4947, 0.9985, 0.5542], ["Ga", 0.6765, 0.3346, 0.5559], ["Ga", 0.835, 0.6694, 0.5532], ["Ga", 0.8389, 0.1691, 0.5515], ["N", 0.1714, 0.6821, 0.5407], ["N", 0.3352, 0.004, 0.5374], ["N", 0.1655, 0.1673, 0.5363], ["N", 0.3336, 0.507, 0.538], ["N", 0.5033, 0.8385, 0.5396], ["N", 0.5017, 0.333, 0.5413], ["N", 0.6665, 0.6685, 0.5394], ["N", 0.842, 0.0023, 0.5391], ["N", 0.6648, 0.1652, 0.5403], ["N", 0.8329, 0.5012, 0.5395], ["N", 0.991, 0.8272, 0.5357], ["N", 0.0058, 0.3397, 0.5381], ["Ga", 0.1676, 0.6692, 0.5012], ["Ga", 0.334, 0.9988, 0.4995], ["Ga", 0.1651, 0.1661, 0.4988], ["Ga", 0.3317, 0.5015, 0.4994], ["Ga", 0.5008, 0.8344, 0.5013], ["Ga", 0.5019, 0.3324, 0.4999], ["Ga", 0.6698, 0.67, 0.5003], ["Ga", 0.8345, 0.0002, 0.5008], ["Ga", 0.6658, 0.1659, 0.5016], ["Ga", 0.8331, 0.5004, 0.5011], ["Ga", 0.9988, 0.8322, 0.4989], ["Ga", 0.9999, 0.3337, 0.5001], ["N", 0.0, 0.5, 0.4876], ["N", 0.1667, 0.8333, 0.4876], ["N", 0.0, 0.0, 0.4876], ["N", 0.1667, 0.3333, 0.4876], ["N", 0.3333, 0.6667, 0.4876], ["N", 0.3333, 0.1667, 0.4876], ["N", 0.5, 0.5, 0.4876], ["N", 0.6667, 0.8333, 0.4876], ["N", 0.5, 0.0, 0.4876], ["N", 0.6667, 0.3333, 0.4876], ["N", 0.8333, 0.6667, 0.4876], ["N", 0.8333, 0.1667, 0.4876], ["Ga", 0.0, 0.5, 0.4492], ["Ga", 0.1667, 0.8333, 0.4492], ["Ga", 0.0, 0.0, 0.4492], ["Ga", 0.1667, 0.3333, 0.4492], ["Ga", 0.3333, 0.6667, 0.4492], ["Ga", 0.3333, 0.1667, 0.4492], ["Ga", 0.5, 0.5, 0.4492], ["Ga", 0.6667, 0.8333, 0.4492], ["Ga", 0.5, 0.0, 0.4492], ["Ga", 0.6667, 0.3333, 0.4492], ["Ga", 0.8333, 0.6667, 0.4492], ["Ga", 0.8333, 0.1667, 0.4492], ["N", 0.1667, 0.6667, 0.4366], ["N", 0.3333, 1.0, 0.4366], ["N", 0.1667, 0.1667, 0.4366], ["N", 0.3333, 0.5, 0.4366], ["N", 0.5, 0.8333, 0.4366], ["N", 0.5, 0.3333, 0.4366], ["N", 0.6667, 0.6667, 0.4366], ["N", 0.8333, 1.0, 0.4366], ["N", 0.6667, 0.1667, 0.4366], ["N", 0.8333, 0.5, 0.4366], ["N", 0.0, 0.8333, 0.4366], ["N", 1.0, 0.3333, 0.4366], ["Ga", 0.1667, 0.6667, 0.3982], ["Ga", 0.3333, 1.0, 0.3982], ["Ga", 0.1667, 0.1667, 0.3982], ["Ga", 0.3333, 0.5, 0.3982], ["Ga", 0.5, 0.8333, 0.3982], ["Ga", 0.5, 0.3333, 0.3982], ["Ga", 0.6667, 0.6667, 0.3982], ["Ga", 0.8333, 1.0, 0.3982], ["Ga", 0.6667, 0.1667, 0.3982], ["Ga", 0.8333, 0.5, 0.3982], ["Ga", 0.0, 0.8333, 0.3982], ["Ga", 1.0, 0.3333, 0.3982], ["N", 0.0, 0.5, 0.3856], ["N", 0.1667, 0.8333, 0.3856], ["N", 0.0, 0.0, 0.3856], ["N", 0.1667, 0.3333, 0.3856], ["N", 0.3333, 0.6667, 0.3856], ["N", 0.3333, 0.1667, 0.3856], ["N", 0.5, 0.5, 0.3856], ["N", 0.6667, 0.8333, 0.3856], ["N", 0.5, 0.0, 0.3856], ["N", 0.6667, 0.3333, 0.3856], ["N", 0.8333, 0.6667, 0.3856], ["N", 0.8333, 0.1667, 0.3856], ["Ga", 0.0, 0.5, 0.3471], ["Ga", 0.1667, 0.8333, 0.3471], ["Ga", 0.0, 0.0, 0.3471], ["Ga", 0.1667, 0.3333, 0.3471], ["Ga", 0.3333, 0.6667, 0.3471], ["Ga", 0.3333, 0.1667, 0.3471], ["Ga", 0.5, 0.5, 0.3471], ["Ga", 0.6667, 0.8333, 0.3471], ["Ga", 0.5, 0.0, 0.3471], ["Ga", 0.6667, 0.3333, 0.3471], ["Ga", 0.8333, 0.6667, 0.3471], ["Ga", 0.8333, 0.1667, 0.3471], ["N", 0.1667, 0.6667, 0.3346], ["N", 0.3333, 1.0, 0.3346], ["N", 0.1667, 0.1667, 0.3346], ["N", 0.3333, 0.5, 0.3346], ["N", 0.5, 0.8333, 0.3346], ["N", 0.5, 0.3333, 0.3346], ["N", 0.6667, 0.6667, 0.3346], ["N", 0.8333, 1.0, 0.3346], ["N", 0.6667, 0.1667, 0.3346], ["N", 0.8333, 0.5, 0.3346], ["N", 0.0, 0.8333, 0.3346], ["N", 1.0, 0.3333, 0.3346], ["H", 0.3333, 1.0, 0.3145], ["H", 0.1667, 0.1667, 0.3145], ["H", 0.3333, 0.5, 0.3145], ["H", 0.5, 0.8333, 0.3145], ["H", 0.6667, 0.6667, 0.3145], ["H", 0.6667, 0.1667, 0.3145], ["H", 0.8333, 0.5, 0.3145], ["H", 0.0, 0.8333, 0.3145], ["H", 1.0, 0.3333, 0.3145], ["Ga", 0.0118, 0.496, 0.9981], ["Ga", 0.1495, 0.8219, 0.9998], ["Ga", 0.9953, 0.9924, 0.9997], ["Ga", 0.1798, 0.3254, 0.0006], ["Ga", 0.3359, 0.6655, 0.9977], ["Ga", 0.3333, 0.1831, 0.0016], ["Ga", 0.485, 0.4806, 0.9999], ["Ga", 0.6732, 0.8293, 0.997], ["Ga", 0.4904, 0.0046, 0.9994], ["Ga", 0.6779, 0.3516, 0.9999], ["Ga", 0.8121, 0.6323, 0.0024], ["Ga", 0.8219, 0.1636, 0.9957], ["N", 0.1719, 0.6674, 0.0117], ["N", 0.3195, 0.9994, 0.0113], ["N", 0.1578, 0.1549, 0.0147], ["N", 0.3314, 0.5017, 0.0133], ["N", 0.5035, 0.8376, 0.0093], ["N", 0.506, 0.3317, 0.0149], ["N", 0.654, 0.6563, 0.0121], ["N", 0.8299, 0.0002, 0.0107], ["N", 0.6623, 0.171, 0.0112], ["N", 0.8505, 0.4925, 0.0157], ["N", 0.9807, 0.8176, 0.0123], ["N", 0.0028, 0.3229, 0.0097], ["Ga", 0.167, 0.666, 0.0503], ["Ga", 0.3312, 1.0, 0.0504], ["Ga", 0.1651, 0.1651, 0.0521], ["Ga", 0.3334, 0.501, 0.0512], ["Ga", 0.5008, 0.8337, 0.0495], ["Ga", 0.5015, 0.3335, 0.0522], ["Ga", 0.6645, 0.666, 0.0506], ["Ga", 0.8329, 0.0008, 0.0498], ["Ga", 0.6669, 0.1681, 0.05], ["Ga", 0.8357, 0.4988, 0.0524], ["Ga", 0.9976, 0.8316, 0.0507], ["Ga", 0.9996, 0.3315, 0.0495], ["N", 0.0, 0.5, 0.0636], ["N", 0.1667, 0.8333, 0.0636], ["N", 0.0, 0.0, 0.0636], ["N", 0.1667, 0.3333, 0.0636], ["N", 0.3333, 0.6667, 0.0636], ["N", 0.3333, 0.1667, 0.0636], ["N", 0.5, 0.5, 0.0636], ["N", 0.6667, 0.8333, 0.0636], ["N", 0.5, 0.0, 0.0636], ["N", 0.6667, 0.3333, 0.0636], ["N", 0.8333, 0.6667, 0.0636], ["N", 0.8333, 0.1667, 0.0636], ["Ga", 0.0, 0.5, 0.1021], ["Ga", 0.1667, 0.8333, 0.1021], ["Ga", 0.0, 0.0, 0.1021], ["Ga", 0.1667, 0.3333, 0.1021], ["Ga", 0.3333, 0.6667, 0.1021], ["Ga", 0.3333, 0.1667, 0.1021], ["Ga", 0.5, 0.5, 0.1021], ["Ga", 0.6667, 0.8333, 0.1021], ["Ga", 0.5, 0.0, 0.1021], ["Ga", 0.6667, 0.3333, 0.1021], ["Ga", 0.8333, 0.6667, 0.1021], ["Ga", 0.8333, 0.1667, 0.1021], ["N", 0.1667, 0.6667, 0.1146], ["N", 0.3333, 1.0, 0.1146], ["N", 0.1667, 0.1667, 0.1146], ["N", 0.3333, 0.5, 0.1146], ["N", 0.5, 0.8333, 0.1146], ["N", 0.5, 0.3333, 0.1146], ["N", 0.6667, 0.6667, 0.1146], ["N", 0.8333, 1.0, 0.1146], ["N", 0.6667, 0.1667, 0.1146], ["N", 0.8333, 0.5, 0.1146], ["N", 0.0, 0.8333, 0.1146], ["N", 1.0, 0.3333, 0.1146], ["Ga", 0.1667, 0.6667, 0.1531], ["Ga", 0.3333, 1.0, 0.1531], ["Ga", 0.1667, 0.1667, 0.1531], ["Ga", 0.3333, 0.5, 0.1531], ["Ga", 0.5, 0.8333, 0.1531], ["Ga", 0.5, 0.3333, 0.1531], ["Ga", 0.6667, 0.6667, 0.1531], ["Ga", 0.8333, 1.0, 0.1531], ["Ga", 0.6667, 0.1667, 0.1531], ["Ga", 0.8333, 0.5, 0.1531], ["Ga", 0.0, 0.8333, 0.1531], ["Ga", 1.0, 0.3333, 0.1531], ["N", 0.0, 0.5, 0.1657], ["N", 0.1667, 0.8333, 0.1657], ["N", 0.0, 0.0, 0.1657], ["N", 0.1667, 0.3333, 0.1657], ["N", 0.3333, 0.6667, 0.1657], ["N", 0.3333, 0.1667, 0.1657], ["N", 0.5, 0.5, 0.1657], ["N", 0.6667, 0.8333, 0.1657], ["N", 0.5, 0.0, 0.1657], ["N", 0.6667, 0.3333, 0.1657], ["N", 0.8333, 0.6667, 0.1657], ["N", 0.8333, 0.1667, 0.1657], ["Ga", 0.0, 0.5, 0.2041], ["Ga", 0.1667, 0.8333, 0.2041], ["Ga", 0.0, 0.0, 0.2041], ["Ga", 0.1667, 0.3333, 0.2041], ["Ga", 0.3333, 0.6667, 0.2041], ["Ga", 0.3333, 0.1667, 0.2041], ["Ga", 0.5, 0.5, 0.2041], ["Ga", 0.6667, 0.8333, 0.2041], ["Ga", 0.5, 0.0, 0.2041], ["Ga", 0.6667, 0.3333, 0.2041], ["Ga", 0.8333, 0.6667, 0.2041], ["Ga", 0.8333, 0.1667, 0.2041], ["N", 0.1667, 0.6667, 0.2167], ["N", 0.3333, 1.0, 0.2167], ["N", 0.1667, 0.1667, 0.2167], ["N", 0.3333, 0.5, 0.2167], ["N", 0.5, 0.8333, 0.2167], ["N", 0.5, 0.3333, 0.2167], ["N", 0.6667, 0.6667, 0.2167], ["N", 0.8333, 1.0, 0.2167], ["N", 0.6667, 0.1667, 0.2167], ["N", 0.8333, 0.5, 0.2167], ["N", 0.0, 0.8333, 0.2167], ["N", 1.0, 0.3333, 0.2167], ["H", 0.3333, 1.0, 0.2367], ["H", 0.1667, 0.1667, 0.2367], ["H", 0.3333, 0.5, 0.2367], ["H", 0.5, 0.8333, 0.2367], ["H", 0.6667, 0.6667, 0.2367], ["H", 0.6667, 0.1667, 0.2367], ["H", 0.8333, 0.5, 0.2367], ["H", 0.0, 0.8333, 0.2367], ["H", 1.0, 0.3333, 0.2367], ["N", 0.7165, 0.6875, 0.8499], ["Ca", 0.8901, 0.1651, 0.6587], ["Ca", 0.5122, 0.7527, 0.622], ["O", 0.5665, 0.5822, 0.6403], ["Ca", 0.001, 0.5775, 0.7204], ["Ca", 0.7053, 0.3445, 0.8844], ["O", 0.2515, 0.956, 0.6806], ["N", 0.9067, 0.5433, 0.8571], ["O", 0.2608, 0.1359, 0.7264], ["Ca", 0.2267, 0.019, 0.9499], ["Ca", 0.962, 0.1924, 0.875], ["O", 0.7751, 0.8916, 0.7536], ["O", 0.4513, 0.028, 0.9639], ["O", 0.4281, 0.9813, 0.5882], ["N", 0.4874, 0.3278, 0.8625], ["N", 0.2872, 0.9167, 0.7846], ["O", 0.0325, 0.1516, 0.6907], ["Ti", 0.7844, 0.0203, 0.6087], ["O", 0.4601, 0.5246, 0.9206], ["Ca", 0.2079, 0.1148, 0.8861], ["Ca", 0.5962, 0.5566, 0.886], ["Ti", 0.0347, 0.5052, 0.8742], ["Ca", 0.4993, 0.3067, 0.7205], ["Ca", 0.1864, 0.4629, 0.6071], ["O", 0.6125, 0.2491, 0.9248], ["O", 0.2956, 0.0035, 0.8522], ["N", 0.1251, 0.9713, 0.5801], ["Ti", 0.4647, 0.1742, 0.8442], ["Ti", 0.6326, 0.0117, 0.8353], ["O", 0.7477, 0.4631, 0.6578], ["Ca", 0.7188, 0.531, 0.6175], ["N", 0.4295, 0.2023, 0.8079], ["O", 0.1831, 0.6075, 0.7975], ["N", 0.6369, 0.1675, 0.8521], ["Ca", 0.2447, 0.4058, 0.9382], ["N", 0.6692, 0.0266, 0.6362], ["Ca", 0.8812, 0.7867, 0.7794], ["O", 0.8001, 0.6092, 0.9115], ["O", 0.1097, 0.8006, 0.9638], ["Ti", 0.157, 0.7281, 0.7722], ["Ca", 0.9804, 0.9987, 0.7262], ["O", 0.0219, 0.5036, 0.587], ["Ti", 0.425, 0.4074, 0.65], ["Ti", 0.623, 0.7135, 0.7448], ["Ca", 0.5288, 0.7409, 0.9372], ["N", 0.8088, 0.0188, 0.8345], ["O", 0.7352, 0.4865, 0.8086], ["Ca", 0.9065, 0.0661, 0.94], ["O", 0.0955, 0.2092, 0.9114], ["O", 0.9495, 0.8268, 0.6902], ["N", 0.6818, 0.8625, 0.5897], ["O", 0.22, 0.3225, 0.5833], ["O", 0.3391, 0.6471, 0.9611], ["O", 0.4088, 0.2513, 0.6331], ["O", 0.7177, 0.8215, 0.9611], ["Ca", 0.465, 0.9629, 0.6687], ["Ca", 0.1943, 0.1731, 0.6124], ["O", 0.9643, 0.65, 0.7631], ["Ca", 0.8426, 0.3948, 0.941], ["O", 0.0448, 0.0194, 0.7787], ["O", 0.3243, 0.7373, 0.6457], ["O", 0.023, 0.0001, 0.9637], ["Ca", 0.7407, 0.4486, 0.7645], ["Ca", 0.2444, 0.7928, 0.6086], ["O", 0.9764, 0.9674, 0.8737], ["N", 0.8617, 0.1901, 0.588], ["O", 0.9649, 0.3228, 0.7977], ["Ca", 0.9982, 0.7641, 0.8879], ["Ti", 0.1308, 0.4289, 0.8132], ["O", 0.0378, 0.4927, 0.9619], ["Ti", 0.7466, 0.3581, 0.6854], ["Ca", 0.1726, 0.0075, 0.8129], ["O", 0.9516, 0.0169, 0.6223], ["Ca", 0.1472, 0.5254, 0.664], ["N", 0.7706, 0.1557, 0.9583], ["Ca", 0.8632, 0.7307, 0.9503], ["Ca", 0.4941, 0.4353, 0.8174], ["O", 0.059, 0.6504, 0.6801], ["Ca", 0.7179, 0.6274, 0.6834], ["Ca", 0.3245, 0.9596, 0.7287], ["O", 0.5422, 0.9394, 0.9181], ["Ti", 0.0798, 0.8144, 0.6704], ["Ca", 0.3923, 0.6958, 0.7117], ["N", 0.7264, 0.5022, 0.9711], ["O", 0.4438, 0.6528, 0.7525], ["Ti", 0.4748, 0.0906, 0.7854], ["O", 0.5793, 0.1999, 0.6904], ["N", 0.9541, 0.8112, 0.8243], ["N", 0.5485, 0.1829, 0.7537], ["N", 0.3335, 0.3205, 0.9729], ["Ca", 0.2205, 0.2095, 0.7652], ["O", 0.6197, 0.0617, 0.8002], ["O", 0.2508, 0.3812, 0.6432], ["Ca", 0.8121, 0.3369, 0.8245], ["O", 0.4346, 0.3806, 0.6845], ["Ti", 0.8542, 0.8811, 0.8458], ["O", 0.0692, 0.8247, 0.6332], ["O", 0.49, 0.9236, 0.7092], ["O", 0.6644, 0.594, 0.7615], ["O", 0.473, 0.8604, 0.8481], ["Ca", 0.6689, 0.1125, 0.7243], ["Ca", 0.2808, 0.795, 0.8273], ["N", 0.2155, 0.7099, 0.7411], ["N", 0.8578, 0.7104, 0.5893], ["Ti", 0.5979, 0.0896, 0.9408], ["Ti", 0.8757, 0.3478, 0.6035], ["O", 0.7464, 0.4674, 0.7136], ["N", 0.7062, 0.346, 0.593], ["O", 0.9749, 0.3704, 0.6349], ["O", 0.3373, 0.6671, 0.5894], ["O", 0.6086, 0.6992, 0.7096], ["Ti", 0.8287, 0.6244, 0.8342], ["Ca", 0.8793, 0.0926, 0.7843], ["Ti", 0.978, 0.8688, 0.606], ["Ca", 0.5484, 0.1523, 0.6161], ["Ca", 0.2381, 0.1572, 0.6838], ["Ca", 0.3732, 0.9077, 0.8871], ["O", 0.1837, 0.4792, 0.7082], ["O", 0.9184, 0.3631, 0.8967], ["Ti", 0.0371, 0.2954, 0.7113], ["Ca", 0.1835, 0.6874, 0.9407], ["Ca", 0.5407, 0.4006, 0.9435], ["N", 0.091, 0.4139, 0.8493], ["Ca", 0.2224, 0.5004, 0.7577], ["N", 0.0316, 0.2389, 0.7449], ["N", 0.8775, 0.3024, 0.6968], ["O", 0.2609, 0.3894, 0.7978], ["O", 0.2066, 0.9455, 0.9091], ["O", 0.1623, 0.6725, 0.8913]]}, "structure_after_r2scan": {"lattice_angstrom": [[9.567, 5.524, 0.0], [-9.567, 5.524, 0.0], [0.0, 0.0, 50.899]], "sites_fractional": [["Ga", 0.0098, 0.5079, 0.5506], ["Ga", 0.1621, 0.8543, 0.551], ["Ga", 0.0104, 0.9945, 0.5509], ["Ga", 0.1708, 0.3308, 0.5517], ["Ga", 0.3405, 0.6712, 0.5526], ["Ga", 0.3302, 0.1658, 0.5466], ["Ga", 0.4993, 0.5019, 0.5455], ["Ga", 0.6716, 0.839, 0.5543], ["Ga", 0.4912, 0.9918, 0.5533], ["Ga", 0.6814, 0.3347, 0.5553], ["Ga", 0.8371, 0.6681, 0.5536], ["Ga", 0.8392, 0.1659, 0.5519], ["N", 0.1743, 0.6825, 0.5406], ["N", 0.3352, 0.0042, 0.5371], ["N", 0.1666, 0.1663, 0.5369], ["N", 0.3329, 0.5013, 0.5379], ["N", 0.5046, 0.8353, 0.539], ["N", 0.5056, 0.3339, 0.5412], ["N", 0.6683, 0.6683, 0.5398], ["N", 0.8428, 0.0007, 0.5394], ["N", 0.6651, 0.1619, 0.5404], ["N", 0.8375, 0.5016, 0.5394], ["N", 0.9919, 0.8261, 0.5358], ["N", 0.0069, 0.3374, 0.5387], ["Ga", 0.168, 0.6696, 0.5012], ["Ga", 0.3339, 0.9989, 0.4994], ["Ga", 0.1648, 0.1663, 0.4992], ["Ga", 0.3313, 0.5004, 0.4997], ["Ga", 0.5012, 0.834, 0.501], ["Ga", 0.5024, 0.3329, 0.5], ["Ga", 0.6699, 0.6701, 0.5006], ["Ga", 0.8347, 0.0, 0.5011], ["Ga", 0.666, 0.1654, 0.5016], ["Ga", 0.834, 0.5009, 0.5011], ["Ga", 0.9988, 0.8321, 0.4991], ["Ga", 0.0004, 0.3334, 0.5006], ["N", 0.0, 0.5, 0.4876], ["N", 0.1667, 0.8333, 0.4876], ["N", 0.0, 0.0, 0.4876], ["N", 0.1667, 0.3333, 0.4876], ["N", 0.3333, 0.6667, 0.4876], ["N", 0.3333, 0.1667, 0.4876], ["N", 0.5, 0.5, 0.4876], ["N", 0.6667, 0.8333, 0.4876], ["N", 0.5, 0.0, 0.4876], ["N", 0.6667, 0.3333, 0.4876], ["N", 0.8333, 0.6667, 0.4876], ["N", 0.8333, 0.1667, 0.4876], ["Ga", 0.0, 0.5, 0.4492], ["Ga", 0.1667, 0.8333, 0.4492], ["Ga", 0.0, 0.0, 0.4492], ["Ga", 0.1667, 0.3333, 0.4492], ["Ga", 0.3333, 0.6667, 0.4492], ["Ga", 0.3333, 0.1667, 0.4492], ["Ga", 0.5, 0.5, 0.4492], ["Ga", 0.6667, 0.8333, 0.4492], ["Ga", 0.5, 0.0, 0.4492], ["Ga", 0.6667, 0.3333, 0.4492], ["Ga", 0.8333, 0.6667, 0.4492], ["Ga", 0.8333, 0.1667, 0.4492], ["N", 0.1667, 0.6667, 0.4366], ["N", 0.3333, 1.0, 0.4366], ["N", 0.1667, 0.1667, 0.4366], ["N", 0.3333, 0.5, 0.4366], ["N", 0.5, 0.8333, 0.4366], ["N", 0.5, 0.3333, 0.4366], ["N", 0.6667, 0.6667, 0.4366], ["N", 0.8333, 1.0, 0.4366], ["N", 0.6667, 0.1667, 0.4366], ["N", 0.8333, 0.5, 0.4366], ["N", 0.0, 0.8333, 0.4366], ["N", 1.0, 0.3333, 0.4366], ["Ga", 0.1667, 0.6667, 0.3982], ["Ga", 0.3333, 1.0, 0.3982], ["Ga", 0.1667, 0.1667, 0.3982], ["Ga", 0.3333, 0.5, 0.3982], ["Ga", 0.5, 0.8333, 0.3982], ["Ga", 0.5, 0.3333, 0.3982], ["Ga", 0.6667, 0.6667, 0.3982], ["Ga", 0.8333, 1.0, 0.3982], ["Ga", 0.6667, 0.1667, 0.3982], ["Ga", 0.8333, 0.5, 0.3982], ["Ga", 0.0, 0.8333, 0.3982], ["Ga", 1.0, 0.3333, 0.3982], ["N", 0.0, 0.5, 0.3856], ["N", 0.1667, 0.8333, 0.3856], ["N", 0.0, 0.0, 0.3856], ["N", 0.1667, 0.3333, 0.3856], ["N", 0.3333, 0.6667, 0.3856], ["N", 0.3333, 0.1667, 0.3856], ["N", 0.5, 0.5, 0.3856], ["N", 0.6667, 0.8333, 0.3856], ["N", 0.5, 0.0, 0.3856], ["N", 0.6667, 0.3333, 0.3856], ["N", 0.8333, 0.6667, 0.3856], ["N", 0.8333, 0.1667, 0.3856], ["Ga", 0.0, 0.5, 0.3471], ["Ga", 0.1667, 0.8333, 0.3471], ["Ga", 0.0, 0.0, 0.3471], ["Ga", 0.1667, 0.3333, 0.3471], ["Ga", 0.3333, 0.6667, 0.3471], ["Ga", 0.3333, 0.1667, 0.3471], ["Ga", 0.5, 0.5, 0.3471], ["Ga", 0.6667, 0.8333, 0.3471], ["Ga", 0.5, 0.0, 0.3471], ["Ga", 0.6667, 0.3333, 0.3471], ["Ga", 0.8333, 0.6667, 0.3471], ["Ga", 0.8333, 0.1667, 0.3471], ["N", 0.1667, 0.6667, 0.3346], ["N", 0.3333, 1.0, 0.3346], ["N", 0.1667, 0.1667, 0.3346], ["N", 0.3333, 0.5, 0.3346], ["N", 0.5, 0.8333, 0.3346], ["N", 0.5, 0.3333, 0.3346], ["N", 0.6667, 0.6667, 0.3346], ["N", 0.8333, 1.0, 0.3346], ["N", 0.6667, 0.1667, 0.3346], ["N", 0.8333, 0.5, 0.3346], ["N", 0.0, 0.8333, 0.3346], ["N", 1.0, 0.3333, 0.3346], ["H", 0.3333, 1.0, 0.3145], ["H", 0.1667, 0.1667, 0.3145], ["H", 0.3333, 0.5, 0.3145], ["H", 0.5, 0.8333, 0.3145], ["H", 0.6667, 0.6667, 0.3145], ["H", 0.6667, 0.1667, 0.3145], ["H", 0.8333, 0.5, 0.3145], ["H", 0.0, 0.8333, 0.3145], ["H", 1.0, 0.3333, 0.3145], ["Ga", 0.0149, 0.4976, 0.999], ["Ga", 0.1511, 0.8225, 0.0003], ["Ga", 0.997, 0.9941, 0.9999], ["Ga", 0.181, 0.3267, 0.001], ["Ga", 0.3382, 0.6686, 0.9984], ["Ga", 0.3365, 0.1864, 0.002], ["Ga", 0.4869, 0.4822, 0.9999], ["Ga", 0.6755, 0.831, 0.9977], ["Ga", 0.4932, 0.0061, 0.9999], ["Ga", 0.6793, 0.353, 0.0001], ["Ga", 0.814, 0.6335, 0.0026], ["Ga", 0.8246, 0.1646, 0.9963], ["N", 0.1738, 0.669, 0.0123], ["N", 0.3214, 0.0012, 0.0111], ["N", 0.1602, 0.1565, 0.0148], ["N", 0.333, 0.5031, 0.0133], ["N", 0.5059, 0.8396, 0.0099], ["N", 0.5088, 0.3344, 0.0152], ["N", 0.6559, 0.6572, 0.0123], ["N", 0.8326, 0.0019, 0.0112], ["N", 0.6642, 0.1724, 0.0114], ["N", 0.8523, 0.4937, 0.0159], ["N", 0.9822, 0.8187, 0.0123], ["N", 0.0046, 0.324, 0.0102], ["Ga", 0.1672, 0.6662, 0.0507], ["Ga", 0.3313, 0.0003, 0.0504], ["Ga", 0.1652, 0.1652, 0.0521], ["Ga", 0.3336, 0.5012, 0.0513], ["Ga", 0.5012, 0.834, 0.0497], ["Ga", 0.5018, 0.3339, 0.0524], ["Ga", 0.6645, 0.6659, 0.0507], ["Ga", 0.8331, 0.0009, 0.05], ["Ga", 0.6671, 0.1684, 0.0501], ["Ga", 0.8358, 0.4989, 0.0525], ["Ga", 0.9974, 0.8316, 0.0507], ["Ga", 0.9999, 0.3315, 0.0497], ["N", 0.0, 0.5, 0.0636], ["N", 0.1667, 0.8333, 0.0636], ["N", 0.0, 0.0, 0.0636], ["N", 0.1667, 0.3333, 0.0636], ["N", 0.3333, 0.6667, 0.0636], ["N", 0.3333, 0.1667, 0.0636], ["N", 0.5, 0.5, 0.0636], ["N", 0.6667, 0.8333, 0.0636], ["N", 0.5, 0.0, 0.0636], ["N", 0.6667, 0.3333, 0.0636], ["N", 0.8333, 0.6667, 0.0636], ["N", 0.8333, 0.1667, 0.0636], ["Ga", 0.0, 0.5, 0.1021], ["Ga", 0.1667, 0.8333, 0.1021], ["Ga", 0.0, 0.0, 0.1021], ["Ga", 0.1667, 0.3333, 0.1021], ["Ga", 0.3333, 0.6667, 0.1021], ["Ga", 0.3333, 0.1667, 0.1021], ["Ga", 0.5, 0.5, 0.1021], ["Ga", 0.6667, 0.8333, 0.1021], ["Ga", 0.5, 0.0, 0.1021], ["Ga", 0.6667, 0.3333, 0.1021], ["Ga", 0.8333, 0.6667, 0.1021], ["Ga", 0.8333, 0.1667, 0.1021], ["N", 0.1667, 0.6667, 0.1146], ["N", 0.3333, 1.0, 0.1146], ["N", 0.1667, 0.1667, 0.1146], ["N", 0.3333, 0.5, 0.1146], ["N", 0.5, 0.8333, 0.1146], ["N", 0.5, 0.3333, 0.1146], ["N", 0.6667, 0.6667, 0.1146], ["N", 0.8333, 1.0, 0.1146], ["N", 0.6667, 0.1667, 0.1146], ["N", 0.8333, 0.5, 0.1146], ["N", 0.0, 0.8333, 0.1146], ["N", 1.0, 0.3333, 0.1146], ["Ga", 0.1667, 0.6667, 0.1531], ["Ga", 0.3333, 1.0, 0.1531], ["Ga", 0.1667, 0.1667, 0.1531], ["Ga", 0.3333, 0.5, 0.1531], ["Ga", 0.5, 0.8333, 0.1531], ["Ga", 0.5, 0.3333, 0.1531], ["Ga", 0.6667, 0.6667, 0.1531], ["Ga", 0.8333, 1.0, 0.1531], ["Ga", 0.6667, 0.1667, 0.1531], ["Ga", 0.8333, 0.5, 0.1531], ["Ga", 0.0, 0.8333, 0.1531], ["Ga", 1.0, 0.3333, 0.1531], ["N", 0.0, 0.5, 0.1657], ["N", 0.1667, 0.8333, 0.1657], ["N", 0.0, 0.0, 0.1657], ["N", 0.1667, 0.3333, 0.1657], ["N", 0.3333, 0.6667, 0.1657], ["N", 0.3333, 0.1667, 0.1657], ["N", 0.5, 0.5, 0.1657], ["N", 0.6667, 0.8333, 0.1657], ["N", 0.5, 0.0, 0.1657], ["N", 0.6667, 0.3333, 0.1657], ["N", 0.8333, 0.6667, 0.1657], ["N", 0.8333, 0.1667, 0.1657], ["Ga", 0.0, 0.5, 0.2041], ["Ga", 0.1667, 0.8333, 0.2041], ["Ga", 0.0, 0.0, 0.2041], ["Ga", 0.1667, 0.3333, 0.2041], ["Ga", 0.3333, 0.6667, 0.2041], ["Ga", 0.3333, 0.1667, 0.2041], ["Ga", 0.5, 0.5, 0.2041], ["Ga", 0.6667, 0.8333, 0.2041], ["Ga", 0.5, 0.0, 0.2041], ["Ga", 0.6667, 0.3333, 0.2041], ["Ga", 0.8333, 0.6667, 0.2041], ["Ga", 0.8333, 0.1667, 0.2041], ["N", 0.1667, 0.6667, 0.2167], ["N", 0.3333, 1.0, 0.2167], ["N", 0.1667, 0.1667, 0.2167], ["N", 0.3333, 0.5, 0.2167], ["N", 0.5, 0.8333, 0.2167], ["N", 0.5, 0.3333, 0.2167], ["N", 0.6667, 0.6667, 0.2167], ["N", 0.8333, 1.0, 0.2167], ["N", 0.6667, 0.1667, 0.2167], ["N", 0.8333, 0.5, 0.2167], ["N", 0.0, 0.8333, 0.2167], ["N", 1.0, 0.3333, 0.2167], ["H", 0.3333, 1.0, 0.2367], ["H", 0.1667, 0.1667, 0.2367], ["H", 0.3333, 0.5, 0.2367], ["H", 0.5, 0.8333, 0.2367], ["H", 0.6667, 0.6667, 0.2367], ["H", 0.6667, 0.1667, 0.2367], ["H", 0.8333, 0.5, 0.2367], ["H", 0.0, 0.8333, 0.2367], ["H", 1.0, 0.3333, 0.2367], ["N", 0.7365, 0.7186, 0.8546], ["Ca", 0.8863, 0.1802, 0.6589], ["Ca", 0.5033, 0.7528, 0.6215], ["O", 0.5633, 0.5841, 0.6394], ["Ca", 0.0046, 0.6799, 0.7207], ["Ca", 0.7222, 0.3774, 0.888], ["O", 0.2582, 0.023, 0.6735], ["N", 0.9037, 0.5508, 0.8561], ["O", 0.2728, 0.1767, 0.7299], ["Ca", 0.2337, 0.023, 0.9522], ["Ca", 0.9725, 0.2211, 0.8775], ["O", 0.7687, 0.8614, 0.7568], ["O", 0.46, 0.0306, 0.9643], ["O", 0.4186, 0.9616, 0.5871], ["N", 0.4849, 0.3324, 0.8739], ["N", 0.2932, 0.9565, 0.7869], ["O", 0.0115, 0.1614, 0.6926], ["Ti", 0.7857, 0.0153, 0.6099], ["O", 0.467, 0.5417, 0.9226], ["Ca", 0.2216, 0.1419, 0.8903], ["Ca", 0.5882, 0.5693, 0.8867], ["Ti", 0.0432, 0.5285, 0.8728], ["Ca", 0.5057, 0.348, 0.7261], ["Ca", 0.2021, 0.4631, 0.6121], ["O", 0.6254, 0.258, 0.9267], ["O", 0.2998, 0.0346, 0.8553], ["N", 0.122, 0.9637, 0.5807], ["Ti", 0.4717, 0.2037, 0.8501], ["Ti", 0.6345, 0.0363, 0.8392], ["O", 0.7792, 0.5048, 0.6606], ["Ca", 0.7131, 0.5171, 0.6178], ["N", 0.4591, 0.2424, 0.8129], ["O", 0.1782, 0.6402, 0.8001], ["N", 0.641, 0.1907, 0.8565], ["Ca", 0.2511, 0.4196, 0.9402], ["N", 0.669, 0.0316, 0.637], ["Ca", 0.901, 0.836, 0.7862], ["O", 0.8034, 0.613, 0.912], ["O", 0.1129, 0.8012, 0.9644], ["Ti", 0.161, 0.7684, 0.7753], ["Ca", 0.9136, 0.9799, 0.722], ["O", 0.0375, 0.5054, 0.5868], ["Ti", 0.4388, 0.4031, 0.6492], ["Ti", 0.6107, 0.7037, 0.7455], ["Ca", 0.5347, 0.7554, 0.9382], ["N", 0.8097, 0.0383, 0.8393], ["O", 0.7463, 0.5406, 0.807], ["Ca", 0.9174, 0.0737, 0.9393], ["O", 0.1044, 0.2338, 0.9135], ["O", 0.9616, 0.8341, 0.6932], ["N", 0.6813, 0.8635, 0.5903], ["O", 0.2217, 0.3157, 0.5851], ["O", 0.3428, 0.6583, 0.9617], ["O", 0.4617, 0.276, 0.6298], ["O", 0.7204, 0.8243, 0.9621], ["Ca", 0.4825, 0.0384, 0.6725], ["Ca", 0.2077, 0.1636, 0.6135], ["O", 0.9713, 0.7082, 0.7648], ["Ca", 0.8503, 0.402, 0.9429], ["O", 0.0384, 0.0641, 0.7872], ["O", 0.2799, 0.6642, 0.6393], ["O", 0.0259, 0.0023, 0.9639], ["Ca", 0.7627, 0.489, 0.7642], ["Ca", 0.2236, 0.758, 0.6055], ["O", 0.9787, 0.9913, 0.8799], ["N", 0.8641, 0.1825, 0.5886], ["O", 0.9519, 0.3501, 0.7994], ["Ca", 0.0068, 0.7884, 0.8888], ["Ti", 0.1231, 0.4546, 0.8134], ["O", 0.0467, 0.4964, 0.963], ["Ti", 0.7608, 0.399, 0.6892], ["Ca", 0.1924, 0.0596, 0.8155], ["O", 0.9489, 0.0033, 0.6226], ["Ca", 0.1033, 0.5361, 0.6657], ["N", 0.7808, 0.1601, 0.9589], ["Ca", 0.8641, 0.7348, 0.9508], ["Ca", 0.5022, 0.4623, 0.8029], ["O", 0.1447, 0.7343, 0.6851], ["Ca", 0.6986, 0.6403, 0.6804], ["Ca", 0.3399, 0.007, 0.7356], ["O", 0.5554, 0.9524, 0.918], ["Ti", 0.1022, 0.8551, 0.6699], ["Ca", 0.3872, 0.7357, 0.7125], ["N", 0.7295, 0.5038, 0.9715], ["O", 0.4583, 0.7077, 0.7537], ["Ti", 0.4874, 0.1235, 0.7894], ["O", 0.5988, 0.238, 0.6959], ["N", 0.9798, 0.8443, 0.8305], ["N", 0.5588, 0.2123, 0.7579], ["N", 0.3383, 0.3223, 0.9731], ["Ca", 0.1659, 0.2336, 0.7611], ["O", 0.636, 0.0973, 0.8041], ["O", 0.2506, 0.3335, 0.6456], ["Ca", 0.7828, 0.3538, 0.8234], ["O", 0.4661, 0.4028, 0.6842], ["Ti", 0.8683, 0.9105, 0.8507], ["O", 0.0712, 0.8178, 0.6337], ["O", 0.4894, 0.9618, 0.711], ["O", 0.5875, 0.536, 0.7601], ["O", 0.4679, 0.8871, 0.8494], ["Ca", 0.6798, 0.1449, 0.7285], ["Ca", 0.2591, 0.8148, 0.8339], ["N", 0.2175, 0.7477, 0.744], ["N", 0.8566, 0.6986, 0.5901], ["Ti", 0.6091, 0.0977, 0.9416], ["Ti", 0.8866, 0.3489, 0.6021], ["O", 0.7655, 0.5114, 0.7171], ["N", 0.7199, 0.3466, 0.5921], ["O", 0.9726, 0.3734, 0.6346], ["O", 0.3437, 0.6548, 0.5879], ["O", 0.6107, 0.7205, 0.7103], ["Ti", 0.8398, 0.6545, 0.8363], ["Ca", 0.8575, 0.1155, 0.7891], ["Ti", 0.9774, 0.8598, 0.6062], ["Ca", 0.557, 0.1397, 0.6117], ["Ca", 0.2333, 0.2077, 0.6879], ["Ca", 0.3858, 0.9363, 0.8893], ["O", 0.193, 0.459, 0.719], ["O", 0.9413, 0.3985, 0.8982], ["Ti", 0.0157, 0.3032, 0.7143], ["Ca", 0.184, 0.6894, 0.9411], ["Ca", 0.5458, 0.408, 0.9424], ["N", 0.105, 0.4351, 0.8496], ["Ca", 0.2421, 0.5572, 0.76], ["N", 0.933, 0.1957, 0.7434], ["N", 0.9011, 0.3531, 0.6942], ["O", 0.2479, 0.4159, 0.7944], ["O", 0.2136, 0.9609, 0.9111], ["O", 0.1739, 0.7058, 0.8855]]}, "definitions": "The barrier for holes is the channel's valence edge less the insulator's, and that for electrons is the insulator's conduction edge less the channel's. By our own rule, the glass's valence edge passes over one filled level for every 20 anions, which in oxides usually puts it 0.2 to 0.7 eV under the highest, and with nitrogen can put it further. Its conduction edge passes over up to as many empty levels that are spread over fewer than ten atoms.", "run_times": ["r²SCAN and HSE06 on the channel's crystal (4 atoms): 11 s on 16 vCPUs (Intel Xeon).", "melt, quench and vibrations of the glass with PET-MAD, 6 runs (113 atoms): 1,078 to 2,360 s each on 4 vCPUs (AMD EPYC, Intel Xeon).", "r²SCAN relaxation of the glass in the DFT code, 6 runs (113 atoms): 235 to 1,041 s each on 16 vCPUs (Intel Xeon).", "levels of the glass in the DFT code, once with HSE06 and twice with dielectric-dependent PBE0, 6 runs (113 atoms): 518 to 811 s each on 16 vCPUs (Intel Xeon).", "melt and quench of the insulator on the channel with PET-MAD, 10 runs (297 atoms): 573 to 1,589 s each on 16 vCPUs (AMD EPYC, Intel Xeon).", "r²SCAN relaxation of the stack in the DFT code, 10 runs (387 atoms): 512 to 1,452 s each on 16 vCPUs (Intel Xeon)."]}